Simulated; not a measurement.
{"step": "Mo(C6H6)(CO)* → Mo(CO)* + C6H6*", "covered_by": "O*, 9 in the cell, or 8.0 a nm²", "abbreviations": {"C6H6": "benzene, C6H6"}, "face": "Mo(110)", "about": "Part of a network of reactions for the thermal atomic layer deposition of Mo on itself. The slab was cut from the crystal at rev-vdW-DF2's lattice (a = 3.149 Å), and is 6.7 Å thick, with its lowest 50% of atoms held. In rev-vdW-DF2's tests of this slab with Cl, CO and an adatom, a finer k-mesh than the energies' moved an energy of adsorption by up to 0.03 eV (1.5%), a wider cell (where the site was the same) by 0.02 eV (0.8%), and more held layers by 0.02 eV (0.9%), where the percentages are of those energies' mean size. ", "method": "Plane-wave PAW DFT in our DFT code. rev-vdW-DF2 made the structures and vibrations, from starts that learned potentials proposed, and r²SCAN+rVV10, optB88-vdW and RPBE are single points on those structures. optB88-vdW is close kin to rev-vdW-DF2, so their agreement shows little. RPBE has no dispersion, so it binds large fragments too weakly, to the slab and to each other. A star marks what is adsorbed. Energies are electronic, with no zero-point energy unless they say so. PET-MAD ran with D3 dispersion. The slab is Mo64, with its lowest 32 atoms held, in a cell of 1.12 nm² by 25 Å, with a dipole correction. Its k-mesh is 2×2 shifted for structures and 3×3 for energies, which are extrapolated from a Gaussian smearing of 0.2 eV. Each energy had a search for lower electronic states. rev-vdW-DF2's also tested for a magnet, and the other methods have spin only where it found one. In a bond or a structure the slab's atoms are marked (s) and the layer's (l), and z is from the slab's highest atom under the layer alone. Atoms count as bonded within 1.22 times the sum of their covalent radii plus 0.1 Å, and hollows of different stacking aren't told apart. Wavenumbers are with the slab held still, so by the reduced mass the stretch of a bond to one of its atoms is too low, by up to about half where that atom is much the lighter. The layer is held still too, so the stretch of a heavy atom's bond to one of its light atoms can be several times too low. The layer's copies are spectators, and whatever the equation names is added to them. Every structure has that same count, which stay whole on the slab but are arranged anew, and its energy is taken against the layer alone, as its own search arranged it, which needn't be the lowest way. What is added can squeeze the spectators into the rest of a small cell, which can cost more than on a wide face at this coverage. Only a metal atom that is added, bare or in a complex, may bond to spectators, and not if one of its ligands is their like. Any other bond to one counts as another species, and so as another step. Whether such a layer would form, or last at a process's temperature, isn't tested here. Each reactant and product is at its lowest found, in a cell of its own with the whole layer.", "the_layer_alone_in_rev-vdW-DF2": {"copies_by_their_bonds": {"O to 3 Mo": 9}}, "search": "The learned potential PET-MAD began 32 scans, tried tops in 112 further arrangements of the spectators, and refined the lowest. DFT tried 3 of its lowest paths, and a lower one may exist. Moves between sites, of the spectators too, are taken to be faster than the step.", "known_errors": ["Against 15 barriers of small molecules on Ru, Rh, Ir and NiAl, derived from measurements (three are those of functionals that match molecular beams, one of them RPBE), the mean absolute error was 0.41 eV (46% of the mean size) in rev-vdW-DF2, 0.50 (55%) in r²SCAN+rVV10, 0.35 (39%) in optB88-vdW and 0.16 (18%) in RPBE. On average rev-vdW-DF2 put the 7 from the gas 0.56 eV (77%) too low, the 5 splittings on the surface 0.29 eV (31%) too low and the 3 recombinations 0.28 eV (22%) too high. In rev-vdW-DF2, 29 differences between them of over 0.2 eV (0.87 on average) were 58% off, and 86% had the right sign. So rev-vdW-DF2 missed our pass mark (0.2 eV and 25%, with differences under 50% off and 85% right in sign). RPBE met it. Trends between faces are barely tested. No measured case had a halogen, a precursor or a large ligand, or was on Mo or a silicide.", "In all 26 whole reactions that were checked against tabulated enthalpies (of metal halides, carbonyls and RuO₄), all four methods put the way from the gaseous precursor to the film too far uphill, by a mean 1.6 to 1.9 eV a molecule (47% to 57% of the mean size). Their spread doesn't show this error, and how it's shared among the steps is unknown.", "That check is of clean faces. Among spectators only two values were checked, water's binding among O on Ru and CO's barrier to burning among O on Rh (with 0.44 of a layer, against the measured 0.5), and the mean absolute error was 0.18 eV (20% of the mean size) in rev-vdW-DF2, 0.33 (37%) in r²SCAN+rVV10, 0.18 (21%) in optB88-vdW and 0.27 (30%) in RPBE. These are too few for a pass.", "A lower arrangement may exist. A fragment that is no step's reactant has seldom had such a start.", "Of 161 random states and tops on covered faces, a search twice as long from another seed found one lower by over 0.1 eV for 29 (18%), by 1.12 eV at most, and only a higher one for 25. It found one for 1 of the 2 that had none.", "In 14 random cases with no spin in the narrower cells, VASP's r²SCAN+rVV10 gave the saddles' heights over their two ends within 0.008 eV of this program's on average (1.0% of their mean size), and 0.04 eV at worst."], "outcome": "On the lowest proposed path DFT couldn't converge this step's saddle, so the barrier is only an estimate, which may be too high or too low. The top is no stationary point: DFT relaxed it with its reacting coordinates held where PET-MAD's path was highest, and with springs on any other bond within the adsorbate that was about to part. ", "top_above_the_reactants_eV": {"clean": {"rev-vdW-DF2": 0.75, "r²SCAN+rVV10": 0.86, "optB88-vdW": 0.68, "RPBE": 0.66}}, "top_above_the_products_eV": {"clean": {"rev-vdW-DF2": 0.32, "r²SCAN+rVV10": 0.36, "optB88-vdW": 0.31, "RPBE": 0.43}}, "reaction_energy_eV": {"covered": {"rev-vdW-DF2": 0.54, "r²SCAN+rVV10": 0.58, "optB88-vdW": 0.7, "RPBE": 1.2, "range": "0.66 eV, 87% of their mean size (0.16 eV without RPBE)", "signs": "agree"}, "clean": {"rev-vdW-DF2": 0.44, "r²SCAN+rVV10": 0.5, "optB88-vdW": 0.37, "RPBE": 0.24}}, "in_rev-vdW-DF2": {"apart": {"Mo(C6H6)(CO)*": "Mo to 4 Mo; C to 3 Mo; O to 2 Mo", "Mo(CO)*": "Mo to 4 Mo; C to 3 Mo; O to 2 Mo; Mo to a spectator's O", "C6H6*": "C to 1 Mo (×4); C to 2 Mo (×2)"}, "at_the_top": {"bonds_to_the_slab_Å": {"Mo1–Mo(s)": [2.37, 2.55, 2.82, 2.96], "C14–Mo(s)": [2.2, 2.35, 2.4], "O15–Mo(s)": [2.17, 2.26]}, "own_bonds_Å": {"C2–C4": 1.41, "C4–C6": 1.39, "C6–C8": 1.41, "C8–C10": 1.4, "C2–C12": 1.41, "C10–C12": 1.41, "Mo1–C14": 2.01, "C14–O15": 1.33}, "bader_charge_e": -0.54, "bader_charges_e": {"Mo1": 0.65, "C2": -0.11, "C4": -0.01, "C6": 0.01, "C8": -0.07, "C10": -0.03, "C12": -0.08, "C14": -0.15, "O15": -1.07}, "work_function_eV": {"the_layer_alone": 5.43, "with_it": 4.54}, "wavenumbers_cm-1": "22 68 76 77 125 132 136 165 219 272 323 365 396 408 441 458 589 591 671 694 814 842 911 941 964 968 1002 1015 1023 1134 1144 1154 1161 1327 1338 1438 1447 1538 1545 2985 3062 3087 3095 3109 3110", "to_the_nearest_spectators_Å": ["Mo1–O(l) 2.29", "H11–O(l) 2.42", "H13–O(l) 2.46"]}}, "notes": ["Mo(C6H6)(CO)* is bound differently on the clean face (Mo to 4 Mo; C to 1 Mo (×3); C to 2 Mo (×3); C to 3 Mo; O to 1 Mo), so the two faces' values are of unlike states."], "doubts": ["Some of these results are doubtful; see the notes after them."], "notes_on_the_results": {"doubts": ["Mo(C6H6)(CO)* on the clean face has a ring that lies on the slab, and holds its Mo by only one carbon, so it's well on the way to splitting.", "Another path has a saddle in rev-vdW-DF2, at +0.72 eV from this top."]}, "run_times": ["a search for a fragment's layers with the learned potential PET-MAD (89 atoms): 1,288 s on 16 vCPUs (AMD EPYC).", "anneals by molecular dynamics, and relaxations with a learned potential, and not DFT (73 atoms): 126 s on one shared H100.", "relaxations with a learned potential, and not DFT (73 atoms): 1 s on one shared H100.", "rev-vdW-DF2 relaxation of a slab in our DFT code, 5 runs (73 atoms): 36 to 61 s each on 16 vCPUs (AMD EPYC).", "rev-vdW-DF2 single point on a slab in our DFT code, with a search for lower electronic states, 4 runs (73 to 88 atoms): 22 to 364 s each on 16 vCPUs (AMD EPYC).", "a search for a fragment's poses with the learned potential PET-MAD (79 atoms): 627 s on 16 vCPUs (AMD EPYC).", "a search for a step's saddles with the learned potential PET-MAD, 2 runs (79 to 88 atoms): 1,792 to 3,357 s each on 16 vCPUs (AMD EPYC).", "a search for a fragment's poses among spectators with the learned potential PET-MAD (88 atoms): 262 s on 16 vCPUs (AMD EPYC).", "rev-vdW-DF2 search for a saddle and its ends in our DFT code, with the learned potential PET-MAD choosing the steps (88 atoms): 5,817 s on 16 vCPUs (Intel Xeon).", "r²SCAN+rVV10 single point on a slab in our DFT code, with a search for lower electronic states, 2 runs (73 to 88 atoms): 98 to 425 s each on 16 vCPUs (AMD EPYC, Intel Xeon).", "optB88-vdW single point on a slab in our DFT code, with a search for lower electronic states, 2 runs (73 to 88 atoms): 59 to 184 s each on 16 vCPUs (AMD EPYC, Intel Xeon).", "RPBE single point on a slab in our DFT code, with a search for lower electronic states, 2 runs (73 to 88 atoms): 39 to 149 s each on 16 vCPUs (AMD EPYC, Intel Xeon).", "rev-vdW-DF2 force constants of an adsorbate by finite differences in our DFT code, 3 runs (88 atoms): 418 to 604 s each on 16 vCPUs (AMD EPYC)."]}